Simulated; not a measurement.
{"formula": "CuFeO2", "space_group": "R-3m", "property": "relaxed structure and ground state", "method": {"name": "rVV10", "program": "VASP 6.6.1", "in_general": "The crystal is relaxed with density functional theory in VASP, a plane-wave PAW code, using rVV10, a nonlocal van der Waals functional, with spin. DFT starts from a learned potential's guess (PET-MAD or PET-OMat) where that lies near the starting structure, and from the starting structure too where the guess goes far. A few collinear magnetic orders are tried wherever a moment survives, and the relaxation keeps the starting symmetry unless such an order lowers it. All this is at 0 K, for perfectly ordered crystals, without zero-point energy, spin–orbit coupling or a Hubbard U. VASP gives the energies, forces and stresses, and our own optimiser moves the atoms and the cell, with the stress corrected for the finite cutoff.", "caveats": ["This functional's exchange is a GGA's, which makes a magnetic insulator's gap far too narrow, or closes it. In our test rev-vdW-DF2 gave NiCl₂ 1.0 eV, where HSE06 gave 4.2.", "The ground state's runs didn't search the filling of the open d or f shell, so a state of lower energy, perhaps with a gap, may have been missed."]}, "notes": ["This functional's exchange is a GGA's, which makes a magnetic insulator's gap far too narrow, or closes it. In our test rev-vdW-DF2 gave NiCl₂ 1.0 eV, where HSE06 gave 4.2."], "values": {"volume_Å3_per_atom": 10.31, "density_g_per_cm3": 6.1, "formation_energy_eV_per_atom": -1.104, "band_gap_eV": 0.0, "magnetic_order": "ferromagnetic", "net_spin_moment_μB_per_formula_unit": 1.0, "largest_atomic_spin_moment_μB": 0.89}, "structure": {"cell": {"a": 2.862, "c": 17.437}, "sites": [["Cu", "3a", 0, 0, 0], ["Fe", "3b", 0, 0, 0.5], ["O", "6c", 0, 0, 0.1076]], "relaxed_in": "rVV10", "starting_structure": "a measured one from the Crystallography Open Database", "before_relaxation": {"space_group": "R-3m", "cell": {"a": 3.035, "c": 17.166}, "sites": [["Cu", "3a", 0, 0, 0], ["Fe", "3b", 0, 0, 0.5], ["O", "6c", 0, 0, 0.104]]}}, "measured": ["Measured at an unlisted temperature: a = 3.035 Å and c = 17.166 Å (Solid State Sciences 5, 1239, 2003; COD 1533117). The relaxed volume is 9.7% smaller. In the measured cell, the relaxed fractional coordinates put every atom within 0.07 Å of its measured place. One Cu atom's 2 nearest O in the measured crystal lie at a mean of 1.79 Å, and in the relaxed one the same atoms lie at a mean of 1.88 Å. Either the calculation or the measurement may be at fault, since published coordinates are often much less sure than the cell."], "notes_on_the_results": {"notes": ["Relaxed CuFeO₂: space group R-3m, 4 atoms in the primitive cell, 10.31 Å³ per atom, 6.10 g/cm³", "Neighbours: Cu has 2 O at 1.88 Å (180° apart) and 6 Cu at 2.86 Å. Fe has 6 O at 1.95 Å [FeO₆ octahedron, angles 85 to 95°]. O has 1 Cu at 1.88 Å and 3 Fe at 1.95 Å. The shortest Fe–Fe distance is 2.86 Å and Cu–Fe 3.34 Å.", "Formation energy: −1.104 eV per atom, from fcc Cu (space group Fm-3m), ferromagnetic bcc Fe (space group Im-3m) and O₂ molecules.", "Magnetism: ferromagnetic, with a net moment of 1.00 μB per formula unit (μ₀M = 0.283 T). The moments within atomic spheres, whose radii are about 0.4 of each atom's shortest bond and so grow with it, are Fe 0.89 μB.", "This is the lowest state found from 21 collinear starts. On one structure close to the final one, rougher runs with fewer k-points give the states these energies in meV per Fe, by the share of Fe–Fe pairs that are opposed: parallel, 0; none at 2.86 Å and all at 6.03 Å, +11.7; 2/3 at 2.86 Å and 2/3 at 6.03 Å, +23; 2/3 at 2.86 Å and 1/3 at 6.03 Å, +24. With each relaxed and with the full k-points, the best other state lies 11.0 meV per Fe higher.", "The Fe ions lie on a symmetry axis with their d level partly filled. Uniform strains that split it led to no clearly lower state, but no run started from a Jahn–Teller distortion that alternates from ion to ion. So rVV10 could have missed a gap that needs such a distortion, or an order of the orbitals or charges.", "Band gap (rVV10): none, so it is a metal. The density of states at the Fermi level, averaged over about 0.1 eV, is 0.95 per eV per atom. Its spin polarisation is 100%, in favour of the minority spin. It is a half-metal: the majority spin has a gap of 0.70 eV, with the Fermi level 0.50 eV above the gap's lower edge."]}, "run_times": {"this_calculation": ["VASP, rVV10 single point, 24 runs: from 24 s (4 atoms, 338 k-points, light settings) to 3.6 min (8 atoms, 1,568 k-points, spin-polarised) on 16 vCPUs, summing to 25 min.", "VASP, rVV10 single point, 6 runs (16 atoms, spin-polarised): from 1.8 min (98 k-points, light settings) to 4.7 min (400 k-points, light settings) on 32 vCPUs, summing to 19 min.", "The learned potential PET-OMat, finite-difference Hessian to precondition DFT's relaxation, 8 runs: from 6 s to 11 s (both of those: 4 atoms) on 4 vCPUs (Intel Xeon), summing to 66 s.", "VASP, rVV10 relaxation, 7 runs: from 80 s (4 atoms, 512 k-points, 3 steps) to 5.8 min (4 atoms, 2,700 k-points, spin-polarised, 3 steps) on 16 vCPUs, summing to 25 min.", "VASP, rVV10 relaxation (16 atoms, 60 k-points, spin-polarised, 5 steps): 9.0 min on 32 vCPUs (Intel Xeon).", "VASP, rVV10 single point with band energies (4 atoms, 3,136 k-points, bands at 291 k-points, spin-polarised): 1.8 min on 16 vCPUs (AMD EPYC).", "Together these used 29 vCPU-hours."]}}